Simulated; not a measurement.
{"formula": "Cs2RuO3", "space_group": "P-62c", "property": "band gap", "method": {"name": "HSE06, without phonons or spin–orbit coupling", "program": "dft", "known_error": "In our one test on a magnet of a 4d or 5d metal HSE06's gap was about 2 eV wider than the measured one, and in 44 magnetic insulators of 3d metals it missed by 0.7 eV on average."}, "notes": ["HSE06's band edges were sought on its k-mesh, at points where the ground state's bands lie at or near their edges, and where its own levels pointed to a narrower gap. So a place that symmetry doesn't fix is usually taken from those bands, and is only rough.", "Excitations within a partly filled d shell can absorb light far below this gap.", "Coordinates of k are in the reciprocal axes of the conventional cell.", "The remaining notes are on the crystal's structure and ground state.", "r²SCAN+rVV10 can choose the wrong magnetic order, or give one to a crystal that really has none."], "caution": "The crystal's structure or ground state is in some doubt; see the notes after the results.", "values": {"band_gap_eV": 3.42, "gap_type": "direct", "valence_top_at": "near k = (0.22, 0.17, 0.47)", "conduction_bottom_at": "near k = (0.22, 0.17, 0.47)", "least_direct_gap_eV": 3.42}, "structure": {"cell": {"a": 6.787, "c": 8.014}, "sites": [["Cs", "2a", 0, 0, 0], ["Cs", "2c", "1/3", "2/3", 0.25], ["Ru", "2d", "2/3", "1/3", 0.25], ["O", "6h", 0.3719, 0.1347, 0.25]], "relaxed_in": "r²SCAN+rVV10", "starting_structure": "a calculated one, made by putting other elements into a structure from the Materials Project or the Crystallography Open Database and relaxing it with the learned potential PET-OMat"}, "ground_state": {"method": "r²SCAN+rVV10", "program": "dft", "energy_above_hull_meV_per_atom": 25, "band_gap_eV": 1.98, "magnetic_order": "antiferromagnetic"}, "notes_on_the_results": {"notes": ["The valence bands are as high at L, to within 0.01 eV.", "The remaining notes are on the crystal's structure and ground state.", "The ground state leaves out spin–orbit coupling, which is strong on Ru, and can change or remove the moments, and with them the order and any gap."]}, "run_times": {"this_property": ["HSE06 single point with band energies (12 atoms, 3×3×3 k-mesh, bands at 6 k-points, spin-polarised): 42 s on 16 vCPUs (AMD EPYC)."]}}